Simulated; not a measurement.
{"formula": "Ir4CuB3", "space_group": "Pmmm", "property": "electric field gradients and quadrupole couplings", "method": {"name": "r²SCAN", "program": "dft", "known_error": "In our tests on 74 crystals, 83 quadrupole couplings of various elements lay typically 10% from the measured ones, and within 25% four times in five, though small ones can be far off."}, "notes": ["Spin–orbit coupling is left out, which can move the gradients at and beside Ir. In our tests it moved some heavy elements' by next to nothing, and Bi's in Bi₂Se₃ by over half."], "caution": "Some of these results are doubtful; see the notes after them.", "structure": {"cell": {"a": 2.793, "b": 2.825, "c": 22.863}, "sites": [["Ir", "2q", 0, 0, 0.3083], ["Ir", "2r", 0, 0.5, 0.4196], ["Ir", "2s", 0.5, 0, 0.1956], ["Ir", "2t", 0.5, 0.5, 0.0818], ["Cu", "1a", 0, 0, 0], ["Cu", "1d", 0.5, 0, 0.5], ["B", "2q", 0, 0, 0.119], ["B", "2r", 0, 0.5, 0.2398], ["B", "2s", 0.5, 0, 0.3797]], "relaxed_in": "r²SCAN", "starting_structure": "a calculated one, made by putting other elements into a structure from the Materials Project or the Crystallography Open Database and relaxing it with the learned potential PET-OMat"}, "values": {"sites": null}, "ground_state": {"method": "r²SCAN", "program": "dft", "energy_above_hull_meV_per_atom": 8, "magnetic_order": "none"}, "notes_on_the_results": {"notes": ["The gradients are for atoms at rest. Vzz is the tensor's principal value of largest size, in 10²¹ V/m², and η its asymmetry. C_Q is the size of eQVzz/h, for ¹⁹¹Ir, which has spin 3/2 and Q = +816 mb (Stone, IAEA, INDC(NDS)-0833, 2021). A site's number counts its element's sites in the structure's order. None is given as a value, since a gradient at Ir didn't settle.", "At Ir1, Vzz = −3.11 along a and η = 0.37, so ¹⁹¹Ir has C_Q = 61.3 MHz and its NQR line at 31.3 MHz. A coarser mesh of k-points changes it by 12%.", "At Ir2, Vzz = −14.2 along a and η = 0.91, so ¹⁹¹Ir has C_Q = 281 MHz and its NQR line at 159 MHz.", "The gradient at Ir3 didn't settle, since its Vzz of about +0.82 changes by 0.21 on a coarser mesh of k-points.", "At Ir4, Vzz = +15.4 along c and η = 0.54, so ¹⁹¹Ir has C_Q = 304 MHz and its NQR line at 159 MHz.", "By Löwdin's projections, Ir1's d orbitals hold 7.84 electrons, and dxy + dx²−y² − (dxz + dyz)/2 − dz² is −0.10, with z along the axis of Vzz; Ir2's d orbitals hold 7.94 electrons, and dxy + dx²−y² − (dxz + dyz)/2 − dz² is +0.13, with z along the axis of Vzz; Ir4's d orbitals hold 7.92 electrons, and dxy + dx²−y² − (dxz + dyz)/2 − dz² is −0.30, with z along the axis of Vzz. These counts move charge from anions to cations, so they compare only between sites with like neighbours, and to about 0.03 electron. A positive imbalance makes Vzz more positive, but uneven p orbitals, which aren't counted, often outweigh it.", "Vzz at other sites: Cu1 −1.76, Cu2 −1.35, B1 −0.28, B2 +0.95, B3 +0.43.", "At another element's site that isn't called unsure, a coarser mesh of k-points may change the gradient by up to a quarter, or by 0.04 × 10²¹ V/m² where it is small."]}, "run_times": {"this_property": ["r²SCAN single point with electric field gradients, 2 runs (16 atoms, 800 eV cutoff): 56 s (540 k-points) and 1.8 min (1,020 k-points) on 16 vCPUs (AMD EPYC).", "r²SCAN single point (16 atoms, 540 k-points): 25 s on 16 vCPUs (AMD EPYC).", "Together these used 50 vCPU-minutes."]}}